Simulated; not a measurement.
{"formula": "Y3PdSe2", "space_group": "Fddd", "property": "plasma frequency and Fermi velocity", "method": {"name": "r²SCAN", "program": "The DFT code and BoltzTraP2 26.3.1", "known_error": "In our tests on 28 metals, its plasma frequencies missed the measured ones by 13% in the median and were mostly too high, most of all in the magnets Fe and FeSn, at 1.7 and 2.6 times the measured."}, "notes": ["BoltzTraP2 interpolated the bands from 1187 irreducible k-points. The sums over the Fermi surface are at 300 K, without spin–orbit coupling. The plasma frequency is Drude's, unscreened. All electrons are taken to have one mean free path λ, which isn't calculated. Correlations that make electrons heavier are left out."], "structure": {"origin_choice": 2, "cell": {"a": 8.36, "b": 11.563, "c": 24.234}, "sites": [["Y", "16e", 0.3672, 0.125, 0.125], ["Y", "32h", 0.1192, 0.3674, 0.2106], ["Pd", "16g", 0.125, 0.125, 0.0422], ["Se", "16g", 0.125, 0.125, 0.3773], ["Se", "16g", 0.125, 0.125, 0.5438]], "relaxed_in": "r²SCAN", "starting_structure": "a calculated one from the Alexandria database"}, "values": {"plasma_frequency_eV": 1.83, "rms_fermi_velocity_1e5_m_per_s": 2.5, "resistivity_times_mean_free_path_1e-16_ohm_m2": 39.2, "lowest_plasma_frequency_eV": 1.69, "highest_plasma_frequency_eV": 2.0, "resistivity_times_mean_free_path_along_best_axis_1e-16_ohm_m2": 33.0, "resistivity_times_mean_free_path_along_worst_axis_1e-16_ohm_m2": 45.6}, "ground_state": {"method": "r²SCAN", "program": "dft", "energy_above_hull_meV_per_atom": 46, "magnetic_order": "none"}, "notes_on_the_results": {"notes": ["The plasma frequency is 2.00 eV along a, 1.79 along c and 1.69 along b, with a root mean square of 1.83. On their own k-mesh, these sums have 0.50 states per eV and atom at the Fermi level.", "The resistivity times λ is 33.0 × 10⁻¹⁶ Ω m² along a, 41.2 along c and 45.6 along b, with a harmonic mean of 39.2."]}, "run_times": {"this_property": ["r²SCAN single point with band energies, 10 runs (24 atoms, 96 k-points): from 44 s (bands at 30 k-points) to 4.1 min (bands at 320 k-points) on 16 vCPUs (Intel Xeon), summing to 24 min.", "BoltzTraP2, band interpolation and Boltzmann transport, 5 runs (24 atoms): from 3 s (9 bands, 30 irreducible k-points) to 7 s (11 bands, 1,187 irreducible k-points) on 4 vCPUs (AMD EPYC), summing to 21 s.", "Together these used 6.5 vCPU-hours."]}}